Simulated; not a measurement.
{"formula": "SrO2", "space_group": "C2/c", "property": "point defect", "of": {"defect": "O vacancy"}, "method": {"name": "HSE06 supercell at one k-point, with the atoms held where r²SCAN left them after a search in PBEsol, and corrected for its size", "program": "VASP 6.6.1, with our DFT code for the band gap and the permittivities, and pydefect 0.10.1 for the correction", "known_error": "Seven anion vacancies' levels were 0.5 eV from measured ones on average."}, "notes": ["Charges from +2 to −2 were calculated, in a supercell of 54 atoms whose images lie 9.8 Å apart. There, at one mean-value k-point, away from Γ, VASP relaxed eight defect structures with PBEsol, and then, with r²SCAN, the best at each charge that the defect held. A relaxation stops, often at its first step in the second functional, once it is predicted to gain under 4 meV more in the first or 8 meV in the second, and that gain is counted. One that runs out of steps may have up to 50 meV left. The size correction (after Kumagai and Oba) uses a static permittivity of 8.0 to 10.1 by axis.", "The remaining notes are on the crystal's structure and ground state.", "The gap in r²SCAN is typically 20 to 30% too narrow, by our tests."], "caution": "Some of these results are doubtful; see the notes after them.", "values": {"host_band_gap_eV": 5.18, "stable_charges": null, "transition_levels": [{"charges": "0/-2", "above_valence_band_eV": null, "below_conduction_band_eV": null}]}, "structure": {"cell": {"a": 7.45, "b": 3.738, "c": 7.242, "beta": 119.56}, "sites": [["Sr", "4e", 0, 0.1773, 0.25], ["O", "8f", 0.171, 0.3242, 0.0245]], "relaxed_in": "r²SCAN", "starting_structure": "a calculated one from the Open Quantum Materials Database"}, "ground_state": {"method": "r²SCAN", "program": "our DFT code", "energy_above_hull_meV_per_atom": 0, "magnetic_order": "none"}, "notes_on_the_results": {"notes": ["From another starting structure this defect rearranged the whole cell, so a lower form exists, its energies are upper limits, and its levels may be wrong.", "VASP then ran HSE06 on three of the defect's structures and on the perfect cell, with the atoms held. Those are the states that were stable in r²SCAN or might become so, and the hybrid hasn't tested any other charge. The valence-band top is the perfect cell's highest level, moved by r²SCAN's step from its k-point to the true top, and the gap of 5.2 eV is HSE06's by our DFT code.", "The study in r²SCAN has these doubts. At a charge of −2, but for the move of the conduction-band bottom to HSE06's, electrons are bound hardly more deeply than in the perfect crystal, if at all, and may lie on the host. So that charge isn't counted. Whether a charge more negative than 0 is stable isn't known, since that turns on an energy that this method can't give. The hybrid ran only on its structures, so a level beside a charge of −2 isn't settled here either.", "As the Fermi level rises through the gap, the defect's charge seems to go from 0 to −2. (0/−2) isn't settled, and came out 2.84 eV above the valence-band top and 2.34 eV below the conduction-band bottom. It takes more than one electron at once (negative U), and there the charge −1 lies 0.21 eV higher. No positive state was found to be stable in the gap.", "Counting from the valence-band top, the study from r²SCAN's energies, in the same gap, has (0/−2) at 2.68 eV. Not all of that study's levels are settled.", "At a charge of 0, its nearest O (at first 1.49 Å away) moves about 0.5 Å inwards. At a charge of −2, its nearest O (at first 1.49 Å away) moves about 0.7 Å inwards, and two O have formed a bond of 1.53 Å.", "At a charge of −2, HSE06 leaves a force of 1.6 eV/Å, net of any in the perfect cell, on an atom, so that state might gain up to some tenths of an eV by relaxing.", "HSE06 often makes so wide a gap too narrow, by a few tenths of an eV or, in the widest, by over 2 eV, so levels may lie further from one edge or both than is given, and one just inside the true gap may be missed.", "The remark that a lower form exists rests on a run at a charge of −5, beyond the charges that were calculated here. So a further charge may be stable, but that doesn't show a lower form at any of these."]}, "run_times": {"this_property": ["Our DFT code, r²SCAN single point (6 atoms, 108 k-points): 5 s on 4 vCPUs (AMD EPYC).", "Our DFT code, HSE06 single point with band energies (6 atoms, 60 k-points, bands at 3 k-points): 16 s on 16 vCPUs (AMD EPYC).", "Our DFT code, r²SCAN single point with band energies (6 atoms, 240 k-points, bands at 4 k-points): 7 s on 4 vCPUs (AMD EPYC).", "Our DFT code, r²SCAN DFPT Γ-point phonons, permittivity and Born charges with their ground state (6 atoms, 108 k-points, further k-points of its own for the field's response): 12 s on 16 vCPUs (AMD EPYC).", "pydefect, finite-size charge corrections, 11 runs: 2 to 3 s each on 4 vCPUs, summing to 24 s.", "Its runs, timed or not, include those on the perfect crystal, and the semilocal search for the defect's structures."]}}